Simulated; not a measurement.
{"film": "amorphous InGaZnO₄", "defect": "one added H", "method": "Plane-wave PAW DFT in VASP 6.6.1, with the potentials In_d, Ga_d_GW, Zn, O and H, at 450 eV, in a periodic amorphous cell of about 72 metal atoms, made self-consistent at the one k-point (¼, ¼, ¼). Each run begins with a rough one in PBEsol, which in a charged cell gives a BRMIX warning, as it starts from neutral atoms. Every run is a single point at a structure that r²SCAN relaxed in our DFT code, in a cell that a learned potential had quenched. A defect's structure is a minimum from a search about one site. It needn't be the lowest there, nor its charge the stable one. The cell has one defect for about 100 O, and a uniform background cancels any charge. Its O are matched to the perfect film's by the least movement, which also names any vacant site, and a distance from the defect is from the nearest of that site and its H. r²SCAN and LAK are meta-GGAs, and HSE06 is a screened hybrid. A shift is a core electron's binding energy, as XPS sees it, less its element's mean in the perfect cell. An initial-state shift has no hole, and is that of the depth of r²SCAN's 1s level, for the metals too. A shift with the hole comes from the cost in total energy of taking an electron from one atom's O 1s, In 3d, Ga 2p or Zn 2p shell and out of the cell, while the valence electrons relax, without spin, and the atoms and the other core electrons are held. That cost less the 1s level's depth is set against its mean over eight O, or two atoms of that metal, drawn at random from the perfect cell, and the difference is added to the initial-state shift. A defect's cell is aligned with the perfect one on the levels of the half of the atoms that lie furthest from the defect. The atoms described are any hydroxyl's O, the nearest metal to any H on metal and, where electrons are trapped, the nearby metal or pair of metals whose spheres gain most s electrons in r²SCAN. Beside an H, those must also match the metals that hold the electrons in our DFT code. If that leaves no O or no metal, the most changed one is added, which is that within 4 Å whose 1s level the defect moves most, up or down. In, Ga and Zn count as bonded to O within 2.65, 2.35 and 2.5 Å, and to H within 2.45, 2.2 and 2.25, and H to O within 1.3.", "film's_making": "The film is modelled by 8 cubic, periodic and stoichiometric cells of 168 atoms, with no surface and no hydrogen of their own. A learned potential cooled each from a melt, at 10 K/ps from 1,900 to 700 K, at no pressure. r²SCAN relaxed the cells to zero pressure, though a cube keeps a shear stress of about 1 GPa, and aged them: it put a vacancy (neutral, and +2) or a proton at each O, or a hydride beside each metal atom, relaxed, undid that and relaxed again, and kept any form that was over 0.04 eV lower with no O–O or metal–metal bond. A wider search can still find lower ones. A sputtered or ALD film isn't made so, and its structure may differ.", "known_errors": "An initial-state shift can have the wrong sign beside a defect: in our first 450 or so defects, r²SCAN's hole added 0.4 to 1.0 eV at a hydroxyl, and took 0.3 to 1.0 eV from a metal with trapped electrons, 0.2 ± 0.1 from a hydride's metal and 0.1 ± 0.2 from an O beside a vacancy. Beside a charged defect that was alone, with no free carriers, the shifts would be roughly 0.2 eV higher for each positive charge and lower for each negative one, which can be 100% of them, and that isn't added. The few drawn atoms leave the zero of the shifts with a hole unsure by about 0.04 eV, or 8% of a shift of 0.5 eV. In five defects' cells, a cutoff of 600 eV or four k-points moved r²SCAN's shifts by at most 0.01 eV, or 2% of their mean size. Between gases, such shifts were within about 5% of those of PySCF with all electrons, though each metal had only two or three gases. No larger cell was tried, and no second code has repeated a film.", "lab_check": "Against hydroxyls' measured O 1s shifts in eight crystalline hydroxides and oxyhydroxides, r²SCAN's were 14% (0.16 eV) off on average, mostly too small, which passes our bar of 25%. LAK's and HSE06's were 12% off. In amorphous InGaZnO₄, ZnGa₂O₄ and ZnAl₂O₄, seven separations of O 1s from a metal's line, less the same in that metal's own oxide, were 92% (0.23 eV) off in r²SCAN, which misses that bar, though the sources themselves scatter by 0.1 to 0.3 eV. The shifts of metal–metal bonds in GaSe and InSe had the right sign and were 33% too small, but are too few for a test. No shift at a vacancy or a hydride was checked.", "series": "XPS shifts: added H atoms in amorphous InGaZnO₄", "cell": {"name": "cell 3, site 151", "atoms_with_no_defect": "In24 Ga24 Zn24 O96", "side_Å": 12.92, "film's_density_g/cm³": 5.84}, "charge": "−1", "hydrogen_is": "a hydroxyl", "atoms_within_4_Å_of_the_defect_or_described_below,_by_their_numbers_in_this_cell,_xyz_in_Å": "H 168: 0.00 0.00 0.00; O 101: 0.46 -0.42 0.75; O 163: 0.67 1.95 -0.71; O 165: -1.70 0.71 -1.58; In 1: 2.00 1.29 0.80; Ga 45: -1.04 -0.52 2.29; Ga 25: -0.01 1.32 -2.31; O 72: -1.15 -2.06 -1.28; In 17: 0.17 -2.74 0.24; Ga 30: -2.54 -0.84 -1.16; O 125: 0.87 -0.09 -3.06; O 142: -1.29 -2.36 1.83; O 151: 0.70 2.68 1.97; O 90: 0.37 -0.74 3.51; O 140: -3.54 -0.75 0.33; In 9: -0.15 3.62 0.35; Zn 63: -0.50 -1.74 -3.16; O 89: 2.08 -3.11 -0.74; O 123: 3.57 1.37 -0.65; Ga 43: -2.67 2.27 -1.79; Zn 50: 2.32 -1.98 -2.56; O 139: 1.64 -3.05 1.99; Zn 66: -2.86 1.03 2.74", "about_this_form": ["Its H is bonded as at charge +1, and metals nearby trap the two further electrons. Except in Ga-rich films with no In, such forms nearly always lie over their site's form at +1 in HSE06, even with the Fermi level at the conduction edge."], "atoms": [{"line": "O 1s of atom 101", "is": "a hydroxyl's O", "neighbours_(and_how_many_O_each_metal_has)": "Ga at 2.15 Å (3 O), In at 2.30 Å (5 O), In at 2.40 Å (6 O); H at 0.973 Å", "from_the_defect_Å": 0.97, "in_the_perfect_film": "Ga at 1.87 Å (4 O), In at 2.10 Å (5 O), In at 2.24 Å (6 O)", "moved_from_there_Å": 0.22, "initial-state_shift_in_r²SCAN_eV": 1.2, "of_which_the_change_from_the_perfect_film_eV": 1.3, "shift_with_the_hole_eV": {"r²SCAN": 1.62, "LAK": 1.78, "HSE06": 1.64}}, {"line": "Ga 2p of atom 45", "is": "a metal with a share of the trapped electrons", "neighbours": "O at 1.88, 1.91 and 2.15 Å; nearest metal Zn at 2.43 Å", "from_the_defect_Å": 2.56, "in_the_perfect_film": "O at 1.82, 1.84, 1.87 and 1.88 Å; nearest metal In at 2.98 Å", "moved_from_there_Å": 0.49, "s_electrons_gained_in_r²SCAN": 0.15, "initial-state_shift_in_r²SCAN_eV": 0.25, "of_which_the_change_from_the_perfect_film_eV": 0.31, "shift_with_the_hole_eV": {"r²SCAN": -0.14, "LAK": -0.14, "HSE06": -0.17}}, {"line": "Zn 2p of atom 66", "is": "a metal with a share of the trapped electrons", "neighbours": "O at 1.99, 1.99 and 2.17 Å; nearest metal Ga at 2.43 Å", "from_the_defect_Å": 4.09, "in_the_perfect_film": "O at 1.87, 1.93, 2.04 and 2.14 Å; nearest metal Zn at 2.68 Å", "moved_from_there_Å": 0.75, "s_electrons_gained_in_r²SCAN": 0.07, "initial-state_shift_in_r²SCAN_eV": 0.6, "of_which_the_change_from_the_perfect_film_eV": 0.26, "shift_with_the_hole_eV": {"r²SCAN": 0.11, "LAK": 0.1, "HSE06": 0.06}}], "other_atoms_within_4_Å": {"columns": "the atom (and its neighbours), its distance from the defect in Å, its initial-state shift in r²SCAN, and the change in that from the perfect film, in eV", "rows": ["O 163 (In2Ga) 2.18 -0.19 0.18", "O 165 (Ga3) 2.43 0.27 0.22", "In 1 (5 O) 2.51 0.81 0.39", "Ga 25 (4 O) 2.66 -0.03 0.23", "O 72 (InGaZn, was In2GaZn) 2.68 -0.10 -0.13", "In 17 (6 O) 2.76 0.00 0.15", "Ga 30 (4 O) 2.91 -0.18 -0.25", "O 125 (InGaZn2) 3.19 -0.11 0.07", "O 142 (InGaZn2) 3.25 0.00 -0.03", "O 151 (In3Zn) 3.40 0.48 0.29", "O 90 (InGa2) 3.61 0.04 0.17", "O 140 (GaZn2, was GaZn3) 3.63 -0.38 -0.83", "In 9 (5 O) 3.64 0.23 0.10", "Zn 63 (4 O) 3.64 -0.27 -0.06", "O 89 (In2Zn2) 3.81 -0.13 0.11", "O 123 (InGa2) 3.88 0.43 -0.04", "Ga 43 (5 O) 3.93 -0.15 0.10", "Zn 50 (5 O) 3.98 -0.07 0.08", "O 139 (InGaZn2) 3.99 0.47 0.25"]}, "initial-state_shifts_in_r²SCAN_of_the_cell's_95_O_other_than_a_hydroxyl's": {"mean_change_from_the_perfect_film_of_the_11_within_4_Å_eV": 0.02, "greatest_eV": {"here": 0.85, "at_the_same_sites_in_the_perfect_film": 1.0}, "number_over_+0.8_eV": {"here": 1, "at_the_same_sites_in_the_perfect_film": 2}}, "rough_addition_to_the_shifts_beside_the_defect_if_it_were_alone,_with_no_background_or_free_carriers,_as_a_point_charge_in_the_film's_calculated_static_permittivity_eV": -0.2, "mean_seconds_for_one_hole_on_16_vCPUs,_with_the_last_two_starting_from_r²SCAN's_orbitals": {"the start in PBEsol": 213, "r²SCAN": 338, "LAK": 380, "HSE06": 2410}, "run_times": ["r²SCAN ground state, with core levels and field gradients, in VASP, 2 runs (168 to 169 atoms): 440 to 1,201 s each on 16 vCPUs (AMD EPYC, Intel Xeon).", "single points with a core hole in r²SCAN, then LAK, then HSE06, in VASP, 3 runs (169 atoms): 2,908 to 3,641 s each on 16 vCPUs (AMD EPYC, Intel Xeon).", "LAK ground state, with core levels and field gradients, in VASP (169 atoms): 946 s on 16 vCPUs (AMD EPYC).", "HSE06 ground state, with core levels and field gradients, in VASP (169 atoms): 4,344 s on 16 vCPUs (AMD EPYC)."]}